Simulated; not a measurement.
{"formula": "Rb2TeI6", "space_group": "Fm-3m", "property": "relaxed structure and ground state", "method": {"name": "PBEsol", "program": "VASP 6.6.1", "in_general": "The crystal is relaxed with density functional theory in VASP, a plane-wave PAW code, using PBEsol, a GGA functional, with spin. DFT starts from a learned potential's guess (PET-MAD or PET-OMat) where that lies near the starting structure, and from the starting structure too where the guess goes far. A few collinear magnetic orders are tried wherever a moment survives, and the relaxation keeps the starting symmetry unless such an order lowers it. All this is at 0 K, for perfectly ordered crystals, without zero-point energy, spin–orbit coupling, a Hubbard U or long-range dispersion forces. VASP gives the energies, forces and stresses, and our own optimiser moves the atoms and the cell, with the stress corrected for the finite cutoff.", "caveats": ["Spin–orbit coupling, which is left out, may narrow this gap. In our tests on 207 iodides, pooled over methods from PBE and r²SCAN to hybrids and G₀W₀, it took 0.2 eV off the gap in the median, and up to 0.5."]}, "values": {"volume_Å3_per_atom": 42.45, "density_g_per_cm3": 4.61, "formation_energy_eV_per_atom": -0.759, "band_gap_eV": 1.07, "least_direct_gap_eV": 1.48, "magnetic_order": "none"}, "structure": {"cell": {"a": 11.518}, "sites": [["Rb", "8c", 0.25, 0.25, 0.25], ["Te", "4a", 0, 0, 0], ["I", "24e", 0.254, 0, 0]], "relaxed_in": "PBEsol", "starting_structure": "a calculated one from the Materials Cloud three-dimensional crystals database, as copied in the data set Massive Atomic Diversity", "before_relaxation": {"space_group": "Fm-3m", "cell": {"a": 11.494}, "sites": [["Rb", "8c", 0.25, 0.25, 0.25], ["Te", "4a", 0, 0, 0], ["I", "24e", 0.2546, 0, 0]]}}, "notes_on_the_results": {"notes": ["Relaxed Rb₂TeI₆: space group Fm-3m, 9 atoms in the primitive cell, 42.45 Å³ per atom, 4.61 g/cm³", "Neighbours: Rb has 12 I at 4.07 Å [RbI₁₂ cuboctahedron]. Te has 6 I at 2.93 Å [TeI₆ octahedron]. I has 1 Te at 2.93 Å and 4 Rb at 4.07 Å.", "Formation energy: −0.759 eV per atom, from bcc Rb (space group Im-3m), trigonal Te (space group P3_121) and solid I₂ (space group Cmce).", "Magnetism: no moments survive from a start with parallel spins.", "Band gap (PBEsol): 1.07 eV, indirect, from Γ to L. The least direct gap is 1.48 eV, at L. Spin–orbit coupling, which is left out, may narrow this gap. In our tests on 207 iodides, pooled over methods from PBE and r²SCAN to hybrids and G₀W₀, it took 0.2 eV off the gap in the median, and up to 0.5."]}, "run_times": {"this_calculation": ["VASP, PBEsol single point (9 atoms, 16 k-points, spin-polarised, light settings): 38 s on 16 vCPUs (AMD EPYC).", "The learned potential PET-OMat, finite-difference Hessian to precondition DFT's relaxation, 2 runs (9 atoms): 9 to 12 s each on 4 vCPUs (AMD EPYC).", "VASP, PBEsol relaxation, 2 runs (9 atoms): 60 s (16 k-points, 4 steps) and 82 s (4×4×4 k-mesh, 3 steps) on 16 vCPUs (AMD EPYC).", "VASP, PBEsol single point with band energies (9 atoms, 3×3×3 k-mesh, bands at 35 k-points): 75 s on 16 vCPUs (AMD EPYC).", "Together these used 69 vCPU-minutes."]}}